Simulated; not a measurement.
{"formula": "WO3", "space_group": "Pbcn", "property": "orbital make-up of the electronic states", "method": {"name": "r²SCAN, with Löwdin's projections of the states", "program": "our DFT code", "known_error": "In our tests on 61 crystals, our DFT code and VASP agreed within 0.05 eV on a centre and 1 point on a share nine times in ten, but another choice of orbitals often changes a share by 10 to 60% of itself, and typically moves a centre by 0.1 eV, or by 0.3 for an early metal's d and 0.7 for a metal's p."}, "notes": ["Our DFT code projects the states on free atoms' orbitals, made orthogonal by Löwdin's method, and our own script averages over energy, so counts and shares are approximate.", "A shell's centre is the mean energy of the middle 80% of its filled states, over all its element's atoms, and its marks are the means around their 10% and 90% points. Its count includes its share of the bonds, so a formally empty shell has one too.", "What a shell has below the lowest energy that is counted, as in the 2s bands of N, O and F, is left out, so its count can be short.", "Energies are from the valence-band top, and states are counted down to −12 eV. A shell may have gaps between its marks, so its centre is a mean and needn't be a level. Weight in a distant band can pull a mark far out, and the centre too.", "The shares of the highest filled and the lowest empty state are means over any states that are degenerate with them. Those within 0.3 eV can differ, since a flatter band nearby can outweigh that state.", "The rest of the states lies in shells that aren't named, such as most elements' outer s, or in no orbital, as between the atoms. Most metals' empty p shells aren't projected on, so their neighbours' counts and shares take in part of that weight.", "These states are calculated without spin–orbit coupling, which would split W 5d.", "The remaining notes are on the crystal's structure and ground state.", "A measured crystal that otherwise matches it is reported with a distortion to a lower symmetry, which the calculated one lacks.", "The gap in r²SCAN is typically 20 to 30% too narrow, by our tests."], "values": {"filled_shells": {"W 5d": {"electrons_per_atom": 3.0, "centre_eV": -4.31, "lower_mark_eV": -6.3, "upper_mark_eV": -2.5}, "O 2p": {"electrons_per_atom": 4.8, "centre_eV": -2.65, "lower_mark_eV": -5.6, "upper_mark_eV": -0.5}}, "shares_within_0.3_eV_of_the_valence_band_top_percent": {"O 2p": 99, "W 5d": 1, "the rest": 1}, "shares_within_0.3_eV_of_the_conduction_band_bottom_percent": {"W 5d": 84, "O 2p": 14, "the rest": 2}, "shares_of_the_highest_filled_state_percent": {"O 2p": 99, "the rest": 1}, "shares_of_the_lowest_empty_state_percent": {"W 5d": 89, "O 2p": 9, "the rest": 2}}, "structure": {"cell": {"a": 7.338, "b": 7.769, "c": 7.58}, "sites": [["W", "8d", 0.2482, 0.2181, 0.0279], ["O", "8d", 0.0004, 0.2206, 0.9655], ["O", "8d", 0.2144, 0.2424, 0.2594], ["O", "8d", 0.2181, 0.4948, 0.0122]], "relaxed_in": "r²SCAN", "starting_structure": "a calculated one from the Materials Project"}, "ground_state": {"method": "r²SCAN", "program": "our DFT code", "energy_above_hull_meV_per_atom": 0, "magnetic_order": "none"}, "run_times": {"this_property": ["Our DFT code, r²SCAN single point with density of states (32 atoms, 4×4×4 k-mesh, 448-point k-mesh for the density of states): 53 s on 16 vCPUs (AMD EPYC)."]}}